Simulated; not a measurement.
{"formula": "K5Sb2As2", "space_group": "C2/m", "property": "relaxed structure and formation energy", "method": {"name": "r²SCAN+rVV10", "program": "dft"}, "notes": ["A learned potential took the relaxation's first steps, and DFT finished it. No distortion of lower symmetry was looked for, except any that an order of spins or orbitals brings, so the crystal may be unstable against one.", "The values with spin–orbit coupling rest on a further run, with no atom moved. All the others leave it out.", "The hull is built from a list of measured and predicted phases of these elements, in the same method. Most of those were relaxed by a learned potential and then loosely by DFT, which in a few left the potential's cell as it was.", "The states at the Fermi level are averaged over about 0.1 eV.", "A label such as K1 counts that element's sites, in the structure's order.", "The formation energy is relative to bcc K, rhombohedral Sb and grey As."], "structure": {"cell": {"a": 11.997, "b": 5.237, "c": 10.786, "beta": 111.85}, "sites": [["K", "2a", 0, 0, 0], ["K", "4i", 0.0973, 0, 0.3833], ["K", "4i", 0.2524, 0, 0.8435], ["Sb", "4i", 0.3928, 0, 0.3831], ["As", "4i", 0.4515, 0, 0.1745]], "relaxed_in": "r²SCAN+rVV10", "before_relaxation": {"source": "a calculated one from the Open Quantum Materials Database", "space_group": "C2/m", "cell": {"a": 12.26, "b": 5.316, "c": 10.924, "beta": 111.67}, "sites": [["K", "2a", 0, 0, 0], ["K", "4i", 0.0983, 0, 0.383], ["K", "4i", 0.2495, 0, 0.8419], ["Sb", "4i", 0.3944, 0, 0.3829], ["As", "4i", 0.4534, 0, 0.1743]]}}, "values": {"formation_energy_eV_per_atom": -0.565, "energy_above_hull_meV_per_atom": 14, "cohesive_energy_eV_per_atom": 2.38, "band_gap_eV": 0.0, "states_at_fermi_level_per_eV_per_atom": 0.17, "unenhanced_sommerfeld_coefficient_mJ_per_K2_per_mol_of_atoms": 0.41, "density_g_per_cm3": 3.11, "volume_Å3_per_atom": 34.94, "magnetic_order": "none", "formation_energy_with_spin_orbit_eV_per_atom": -0.567, "band_gap_with_spin_orbit_eV": 0.0, "states_at_fermi_level_with_spin_orbit_per_eV_per_atom": 0.18, "dimensions_of_bonding": 3, "is_polar": false, "nearest_neighbours_Å": {"Sb–As": 2.6, "K–As": 3.4}, "neighbours": {"K1": "4 As at 3.40 Å [KAs₄ square, angles 79 to 101°]", "K2": "2 As at 3.47 Å (98° apart)", "K3": "4 As (1 at 3.48, 2 at 3.54 and 1 at 3.63 Å) and 2 Sb at 3.56 Å [KAs₄, with angles of 75, 95, 105 and 132°]", "Sb": "1 As at 2.60 Å and 1 Sb at 2.85 Å (As–Sb–Sb 109°)", "As": "1 Sb at 2.60 Å and 8 K at 3.40 to 3.63 Å"}, "shortest_distances_of_other_pairs_Å": {"K–Sb": 3.55, "K–K": 3.85}, "lowest_mixture_of_other_formulas": [{"formula": "K5As4", "space_group": "C2/m", "share_of_atoms": 0.5, "formation_energy_eV_per_atom": -0.586, "structure_is_from": "the Materials Project"}, {"formula": "K5Sb4", "space_group": "C2/m", "share_of_atoms": 0.5, "formation_energy_eV_per_atom": -0.571, "structure_is_from": "the Materials Project"}], "energy_above_that_mixture_meV_per_atom": 14}, "notes_on_the_results": {"notes": ["Another structure of this formula, one built by analogy with a form of Rb₅Sb₂As₂, in space group C2/m too but with its atoms arranged differently, lies 10 meV per atom below the crystal. That structure has a formation energy of −0.575 eV per atom and 35.3 Å³ per atom, and is listed with 9 atoms in its primitive cell. On its own mesh of k-points, that structure's gap is zero in r²SCAN+rVV10.", "The relaxed crystal is itself among the listed phases, one from OQMD.", "No moments survive from a start with parallel spins."], "on_the_method": {"known_error": "On compounds with a large volume per atom in our tests, it missed measured formation enthalpies by 0.06 eV per atom and volumes by 1.7% on average. Its competing phases and elements may have used any of our builds. Put on one zero, their energies agreed within 0.13 meV per atom in nine of ten, but about one magnetic run in fifty ended in another state."}}, "run_times": {"relaxation_and_ground_state": ["The learned potential PET-MAD, first guess at the structure, which DFT may not use (9 atoms): 10 s on 4 vCPUs (AMD EPYC).", "r²SCAN+rVV10 single point, 2 runs (9 atoms): 18 s (120 k-points, light settings) and 21 s (30 k-points, spin-polarised) on 4 vCPUs (Intel Xeon).", "r²SCAN+rVV10 single point, 2 runs (9 atoms): 11 s (120 k-points, spin-polarised, light settings) and 29 s (288 k-points) on 16 vCPUs (Intel Xeon).", "r²SCAN+rVV10 relaxation (9 atoms, 120 k-points, 7 steps): 21 s on 16 vCPUs (Intel Xeon).", "r²SCAN+rVV10 single point with band energies (9 atoms, 144 k-points, bands at 218 k-points): 22 s on 16 vCPUs (Intel Xeon).", "r²SCAN+rVV10 single point with density of states (9 atoms, 64 k-points, 512-point k-mesh for the density of states): 25 s on 16 vCPUs (Intel Xeon).", "r²SCAN+rVV10+SOC single point with density of states (9 atoms, 64 k-points, 512-point k-mesh for the density of states): 89 s on 16 vCPUs (Intel Xeon).", "Together these used 56 vCPU-minutes."]}}